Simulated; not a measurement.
{"formula": "La2Cu3AuAl4", "space_group": "P-4m2", "property": "Mössbauer parameters", "of": {"nucleus": "197Au"}, "method": {"name": "r²SCAN", "program": "dft", "known_error": "Those of linear gold(I) were 11 to 38% too small, and those of square-planar gold(III) up to 1.9 mm/s off, most of all where the measured one is near zero."}, "notes": ["Spin–orbit coupling is left out, which can move the gradients at and beside Au. In our tests it moved some heavy elements' by next to nothing, and Bi's in Bi₂Se₃ by over half.", "The line was fitted to shifts from −1.47 to +2.45 mm/s, so one outside that range may be further off."], "structure": {"cell": {"a": 4.317, "c": 10.308}, "sites": [["La", "2g", 0, 0.5, 0.2518], ["Cu", "1a", 0, 0, 0], ["Cu", "2g", 0, 0.5, 0.6262], ["Au", "1b", 0.5, 0.5, 0], ["Al", "1c", 0.5, 0.5, 0.5], ["Al", "1d", 0, 0, 0.5], ["Al", "2g", 0, 0.5, 0.8674]], "relaxed_in": "r²SCAN", "starting_structure": "a calculated one from the Alexandria database"}, "values": {"sites": {"Au": {"isomer_shift_mm_per_s": null, "quadrupole_splitting_mm_per_s": -1.29, "Vzz_1e21_V_per_m2": -12.2, "asymmetry": 0, "Vzz_axis": "along c"}}}, "ground_state": {"method": "r²SCAN", "program": "dft", "energy_above_hull_meV_per_atom": 48, "magnetic_order": "none"}, "notes_on_the_results": {"notes": ["The parameters are for atoms at rest. Velocities are for the γ ray of 77.3 keV. The splitting has the sign of eQVzz, for the ground level's tabulated quadrupole moment Q of +547 mb (Stone, IAEA, INDC(NDS)-0833, 2021).", "At Au the isomer shift comes out as +4.85 mm/s.", "By Löwdin's projections in the DFT code, Au's d orbitals hold 9.56 electrons, and dxy + dx²−y² − (dxz + dyz)/2 − dz² is +0.02, with z along the axis of Vzz. These counts move charge from anions to cations, so they compare only between sites with like neighbours, and to about 0.03 electron. A positive imbalance makes Vzz more positive, but uneven p orbitals, which aren't counted, often outweigh it.", "The isomer shift is against a source in Pt, from the density at the nucleus by a straight line that is fitted to the measured shifts of 12 sites. It misses those by nearly a fifth of their range, so the shift isn't given as a value."]}, "run_times": {"this_property": ["r²SCAN single point with electric field gradients (10 atoms, 2,048 k-points): 2.9 min on 4 vCPUs (Intel Xeon).", "r²SCAN single point with electric field gradients on a coarser k-mesh as a check (10 atoms, 968 k-points): 82 s on 4 vCPUs (Intel Xeon).", "r²SCAN single point (10 atoms, 486 k-points): 38 s on 4 vCPUs (AMD EPYC).", "Together these used 20 vCPU-minutes."]}}